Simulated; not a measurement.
{"formula": "TlHgSbS3", "space_group": "P2_1/m", "property": "electric field gradients and quadrupole couplings", "method": {"name": "r²SCAN+rVV10", "program": "dft", "known_error": "These runs use's own PAW data, which differ from the ground state's."}, "notes": ["The gradients are for atoms at rest. Vzz is the tensor's principal value of largest size. A coupling is the size of eQVzz/h, for the isotope's tabulated quadrupole moment Q (Stone, IAEA, INDC(NDS)-0833, 2021). A site's number counts its element's sites in the structure's order.", "Spin–orbit coupling is left out, which can move the gradients at and beside Tl, Hg and Sb. In our tests it moved some heavy elements' by next to nothing, and Bi's in Bi₂Se₃ by over half.", "We haven't compared a gradient at Tl and Hg with measurement, so the known error doesn't cover it.", "The remaining notes are on the crystal's structure and ground state.", "Without spin–orbit coupling, a narrow gap in r²SCAN+rVV10 of a compound of Sb, Te, Hg or Tl can be too wide as well as too narrow."], "caution": "The crystal's structure or ground state is in some doubt; see the notes after the results.", "structure": {"cell": {"a": 7.852, "b": 3.972, "c": 10.009, "beta": 88.87}, "sites": [["Tl", "2e", 0.0306, 0.25, 0.1715], ["Hg", "2e", 0.2118, 0.25, 0.5241], ["Sb", "2e", 0.5102, 0.25, 0.172], ["S", "2e", 0.2708, 0.25, 0.7644], ["S", "2e", 0.6732, 0.25, 0.9583], ["S", "2e", 0.8066, 0.25, 0.6251]], "relaxed_in": "r²SCAN+rVV10", "starting_structure": "a calculated one from the Alexandria database"}, "values": {"sites": {"Tl": {"Vzz_1e21_V_per_m2": 6.13, "asymmetry": 0.13}, "Hg": {"Vzz_1e21_V_per_m2": 52.5, "asymmetry": 0.15, "Vzz_axis": "at 89° to its shortest bond (to S)", "isotope": "201Hg", "quadrupole_coupling_size_MHz": 491, "highest_NQR_line_MHz": 246}, "Sb": {"Vzz_1e21_V_per_m2": -23.1, "asymmetry": 0.02, "isotope": "121Sb", "quadrupole_coupling_size_MHz": 304, "highest_NQR_line_MHz": 91.1}, "S1": {"Vzz_1e21_V_per_m2": -5.86, "asymmetry": 0.72, "isotope": "33S", "quadrupole_coupling_size_MHz": 9.83, "highest_NQR_line_MHz": 5.32}, "S2": {"Vzz_1e21_V_per_m2": 8.85, "asymmetry": 0.13, "isotope": "33S", "quadrupole_coupling_size_MHz": 14.8, "highest_NQR_line_MHz": 7.45}, "S3": {"Vzz_1e21_V_per_m2": -9.59, "asymmetry": 0.46, "isotope": "33S", "quadrupole_coupling_size_MHz": 16.1, "highest_NQR_line_MHz": 8.32}}}, "ground_state": {"method": "r²SCAN+rVV10", "program": "dft", "energy_above_hull_meV_per_atom": 66, "magnetic_order": "none"}, "notes_on_the_results": {"notes": ["The remaining notes are on the crystal's structure and ground state.", "The crystal's relaxation moved far from the starting structure."]}, "run_times": {"this_property": ["r²SCAN+rVV10 single point with electric field gradients (12 atoms, 120 k-points): 38 s on 4 vCPUs (Intel Xeon)."]}}